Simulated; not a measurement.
{"formula": "V6IrSi", "space_group": "Pm-3", "property": "plasma frequency and Fermi velocity", "method": {"name": "r²SCAN", "program": "The DFT code and BoltzTraP2 26.3.1", "known_error": "In our tests on 28 metals, its plasma frequencies missed the measured ones by 13% in the median and were mostly too high, most of all in the magnets Fe and FeSn, at 1.7 and 2.6 times the measured."}, "notes": ["BoltzTraP2 interpolated the bands from 295 irreducible k-points. The sums over the Fermi surface are at 300 K, without spin–orbit coupling. The plasma frequency is Drude's, unscreened. All electrons are taken to have one mean free path λ, which isn't calculated. Correlations that make electrons heavier are left out."], "values": {"plasma_frequency_eV": 3.12, "rms_fermi_velocity_1e5_m_per_s": 2.08, "resistivity_times_mean_free_path_1e-16_ohm_m2": 12.0}, "structure": {"cell": {"a": 4.72}, "sites": [["V", "6f", 0.2509, 0, 0.5], ["Ir", "1a", 0, 0, 0], ["Si", "1b", 0.5, 0.5, 0.5]], "relaxed_in": "r²SCAN", "starting_structure": "a calculated one, made by putting other elements into a structure from the Materials Project or the Crystallography Open Database and relaxing it with the learned potential PET-OMat"}, "ground_state": {"method": "r²SCAN", "program": "dft", "energy_above_hull_meV_per_atom": 19, "magnetic_order": "none"}, "notes_on_the_results": {"notes": ["On their own k-mesh, these sums have 1.13 states per eV and atom at the Fermi level."]}, "run_times": {"this_property": ["r²SCAN single point with band energies, 2 runs (8 atoms, 432 k-points): 9 s (bands at 48 k-points) and 13 s (bands at 121 k-points) on 4 vCPUs (AMD EPYC).", "r²SCAN single point with band energies, 3 runs (8 atoms, 432 k-points): from 8 s to 10 s (both of those: bands at 320 k-points) on 16 vCPUs (AMD EPYC), summing to 26 s.", "BoltzTraP2, band interpolation and Boltzmann transport, 3 runs (8 atoms, 6 bands): from 5 s (48 irreducible k-points) to 6 s (295 irreducible k-points) on 4 vCPUs (AMD EPYC), summing to 16 s.", "Together these used 9.5 vCPU-minutes."]}}